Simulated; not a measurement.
{"formula": "Hf3Ti2Al3", "space_group": "P6_3/mcm", "property": "Bader charges", "method": {"name": "r²SCAN, with Bader's analysis of the density", "program": "our DFT code", "known_error": "In our tests on over 100 crystals, our DFT code's and VASP's mean charges of an element differed by 0.01 e in the median, and by about 0.3 e at most, in perchlorates, where our DFT code's match a calculation with all the electrons."}, "notes": ["A Bader charge is not an oxidation state: in a salt it's usually smaller, and in an alloy it also counts how the atoms share the space.", "Our own script averages the atoms' charges, and gives any maximum of the density on a bond between two like atoms of a non-metal or metalloid to those atoms.", "Electrons between the atoms, as in an electride, count as an atom's unless the density has a maximum there.", "The values leave out spin–orbit coupling.", "The remaining notes are on the crystal's structure and ground state.", "r²SCAN can give a metal moments that are too large, or that the real one lacks, and can choose the wrong order."], "values": {"mean_charges_e": {"Hf": 0.84, "Ti": 0.88, "Al": -1.43}, "mean_basin_volumes_Å3": {"Hf": 18.8, "Ti": 12.9, "Al": 22.4}}, "structure": {"cell": {"a": 7.987, "c": 5.41}, "sites": [["Hf", "6g", 0.2368, 0, 0.25], ["Ti", "4d", "1/3", "2/3", 0], ["Al", "6g", 0.5956, 0, 0.25]], "relaxed_in": "r²SCAN", "starting_structure": "a calculated one, made by putting other elements into a structure from the Materials Project or the Crystallography Open Database and relaxing it with the learned potential PET-OMat"}, "ground_state": {"method": "r²SCAN", "program": "our DFT code", "energy_above_hull_meV_per_atom": 14, "magnetic_order": "antiferromagnetic"}, "run_times": {"this_property": ["Our DFT code, r²SCAN single point with Bader charges (16 atoms, 441 k-points, spin-polarised): 73 s on 16 vCPUs (AMD EPYC)."]}}